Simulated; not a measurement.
{"formula": "C10H18CaCl2N2O4", "space_group": "P2_1/c", "property": "point defect", "of": {"defect": "C vacancy", "site": ["C", "4e", 0.3998, 0.078, 0.8053]}, "method": {"name": "r²SCAN+rVV10 supercell at one k-point, searched from several starting structures in PBEsol, corrected for its size, and set against HSE06's band edges", "program": "VASP 6.6.1, with our DFT code for the band edges and the permittivity, and pydefect 0.10.1 for the correction"}, "notes": ["Only the nearest neighbours are listed, so longer bonds may be left out.", "The remaining notes are on the crystal's structure and ground state.", "The gap in r²SCAN+rVV10 is typically 20 to 30% too narrow, by our tests."], "caution": "Some of these results are doubtful; see the notes after them.", "structure": {"cell": {"a": 10.581, "b": 9.197, "c": 7.417, "beta": 107.44}, "sites": [["Ca", "2a", 0, 0, 0], ["C", "4e", 0.0906, 0.1393, 0.633], ["C", "4e", 0.2011, 0.1018, 0.5473], ["C", "4e", 0.3306, 0.1812, 0.6454], ["C", "4e", 0.3755, 0.5686, 0.2077], ["C", "4e", 0.3998, 0.078, 0.8053], ["O", "4e", 0.0477, 0.2335, 0.1085], ["O", "4e", 0.052, 0.0404, 0.7212], ["N", "4e", 0.2355, 0.5571, 0.0784], ["H", "4e", 0.1648, 0.1224, 0.396], ["H", "4e", 0.1698, 0.6032, 0.1396], ["H", "4e", 0.2261, 0.606, 0.9493], ["H", "4e", 0.3119, 0.2097, 0.1895], ["H", "4e", 0.3533, 0.0802, 0.9185], ["H", "4e", 0.3896, 0.1914, 0.5477], ["H", "4e", 0.3818, 0.6623, 0.2991], ["H", "4e", 0.4394, 0.585, 0.1181], ["H", "4e", 0.5054, 0.1001, 0.8635], ["Cl", "4e", 0.2551, 0.5877, 0.6718]], "relaxed_in": "r²SCAN+rVV10", "starting_structure": "a measured one from the Crystallography Open Database"}, "values": {"stable_charges": null, "transition_levels": null, "formation_energy_with_fermi_level_at_valence_band_top_eV": null, "formation_energy_with_fermi_level_in_mid_gap_eV": null}, "ground_state": {"method": "r²SCAN+rVV10", "program": "our DFT code", "energy_above_hull_meV_per_atom": 113, "magnetic_order": "none"}, "notes_on_the_results": {"notes": ["Charges from +2 to −2 were calculated, in a supercell of 148 atoms whose images lie 11.0 Å apart. There, at one mean-value k-point, away from Γ, VASP relaxed 17 defect structures with PBEsol, and then, with r²SCAN+rVV10, the best at each charge that the defect held. A relaxation stops, often at its first step in the second functional, once it is predicted to gain under 4 meV more in the first or 8 meV in the second, and that gain is counted. One that runs out of steps may have up to 50 meV left. The size correction (after Kumagai and Oba) uses a static permittivity of 4.0 to 5.1 by axis. Of two sites it is on the one that is lowest at a charge of 0, by 3.66 eV in PBEsol. Its other charges were started only there, and on another site its levels may differ. Of the five sites that C has, only three were calculated.", "The band edges are HSE06's, by our DFT code, 6.7 eV apart. Aligned by the mean electrostatic potential, HSE06's valence-band top lies 0.65 eV below r²SCAN+rVV10's, and its conduction-band bottom 0.54 eV above r²SCAN+rVV10's, whose gap is 5.48 eV with the supercell's settings. Unless it is said below, a deep level stays put while those edges move, so its depth changes by that edge's shift.", "The defect's levels aren't settled, since at a charge of +2 a run didn't finish or didn't settle, and at a charge of −2 the whole cell rearranged. Started from the same rearrangement, the perfect supercell gains nothing that matters in PBEsol, so the rearrangement is the defect's own, and reaches too far for this cell.", "The study goes on without counting those runs of the defect, so none of the numbers below is settled. That leaves no calculated state at a charge of +2 and −2, though one there may be stable. It may lie far lower, so any formation energy below may be far too high, and any charge beyond those that were calculated is a guess. The states that are counted give no level in the gap.", "At a charge of 0, one H atom nearby moves 1.4 Å, into the empty site, and then has 1 C at 1.09 Å, while 2 other H atoms move 0.9 to 1.2 Å, and 4 atoms have between them formed 2 C–H bonds of 1.09 Å.", "Formation energy, not settled: 0.02 eV with the Fermi level in mid-gap (0.02 eV at the valence-band top and 0.02 eV at the conduction-band bottom), with a chemical potential, counted from the element at 0 K, of 0.00 eV for C, in equilibrium with elemental C, solid CaCO₃ from the Materials Project, solid NH₄Cl from the Materials Project, solid CaCO₃·6H₂O from the Materials Project and solid CaCl₂·6H₂O from the Materials Project. By these energies the crystal can't form from Cl₂, H₂, N₂ and O₂ at 1000 K and 1 bar (−1.20 eV for Cl, −0.71 eV for H, −1.03 eV for N and −1.10 eV for O), so, of the growths that its competing phases allow, the one that needs the least of those gases is taken, whether or not it is the best. These energies put the crystal 113 meV per atom above its competing phases of other formulas, so it is taken as level with them, which narrows the chemical potentials' range or fixes them.", "At a charge of +2 and −2 at least one starting structure didn't settle, or rearranged the whole cell, and is left out. It didn't settle on every site, so a lower one may have been missed.", "These further numbers aren't settled. A state at a charge of −2 isn't counted, since the whole cell rearranged. If it is counted, then by r²SCAN+rVV10's own states, at 0 and −2, (0/−2) lies 0.70 eV below the conduction-band bottom."], "on_the_method": {"known_error": "This sort of defect wasn't checked systematically, but donors' levels deeper than 0.1 eV were 0.4 eV from measured ones on average, and anion vacancies' 0.6 eV; formation energies were 0.5 eV off for Schottky and Frenkel pairs, nearly all in halides, and a like calculation of neutral oxygen vacancies was 0.8 eV off."}}, "run_times": {"this_property": ["Our DFT code, r²SCAN single point, 2 runs (74 atoms): 11 s (20 k-points) and 20 s (60 k-points) on 16 vCPUs (AMD EPYC).", "Our DFT code, r²SCAN single point with band energies, 3 runs (74 atoms, 20 k-points): from 17 s (bands at 10 k-points) to 36 s (bands at 63 k-points) on 16 vCPUs (AMD EPYC), summing to 79 s.", "Our DFT code, HSE06 single point with band energies (74 atoms, 12 k-points, bands at 3 k-points): 3.3 min on 32 vCPUs (Intel Xeon).", "Our DFT code, r²SCAN single point with band energies (74 atoms, 30 k-points, bands at 4 k-points): 24 s on 16 vCPUs (Intel Xeon).", "Our DFT code, r²SCAN DFPT Γ-point phonons, permittivity and Born charges with their ground state (74 atoms, 20 k-points, further k-points of its own for the field's response): 6.0 min on 16 vCPUs (Intel Xeon).", "pydefect, finite-size charge corrections, 13 runs: 2 to 3 s each on 4 vCPUs, summing to 35 s.", "Its runs, timed or not, include those on the perfect crystal, and any on an element, but not those behind its hull of competing phases."]}}